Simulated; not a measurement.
{"formula": "SnGe3O8", "space_group": "Immm", "property": "point defect", "of": {"defect": "N on O's site", "site": ["O", "4j", 0.5, 0, 0.3107]}, "method": {"name": "HSE06 supercell at one k-point, with the atoms relaxed from where r²SCAN left them after a search in PBEsol, and corrected for its size, with r²SCAN's changes of energy in a larger supercell of 252 atoms", "program": "VASP 6.6.1, with our DFT code for the band gap and the permittivities, and pydefect 0.10.1 for the correction", "known_error": "Only two deep acceptors' levels were checked, which were 0.06 and 0.13 eV deeper than measured; those tests had no larger supercell and no relaxation in the hybrid."}, "notes": ["Only the nearest neighbours are listed, so longer bonds may be left out. An element's sites are numbered in the order in which the structure lists them.", "The remaining notes are on the crystal's structure and ground state.", "The gap of an oxide of Zn, Cd, In or tetravalent Sn in r²SCAN is often half the real one."], "caution": "Some of these results are doubtful; see the notes after them.", "values": {"host_band_gap_eV": 3.3, "stable_charges": [0, -1], "transition_levels": [{"charges": "0/-1", "above_valence_band_eV": 2.17, "below_conduction_band_eV": 1.13}], "capture_of_a_carrier": {"charge_before": -1, "captures": "hole", "zero_phonon_line_eV": 2.17, "relaxation_energy_eV": 1.26, "mean_phonon_energy_meV": 65, "huang_rhys_factor": 19.5, "classical_barrier_to_nonradiative_capture_eV": 0.16, "emission_peak_if_radiative_eV": 0.91, "emission_width_at_300_K_eV": 0.73}}, "structure": {"cell": {"a": 5.914, "b": 6.322, "c": 6.424}, "sites": [["Sn", "2a", 0, 0, 0], ["Ge", "2b", 0, 0.5, 0.5], ["Ge", "4f", 0.2527, 0.5, 0], ["O", "4i", 0, 0, 0.3144], ["O", "4j", 0.5, 0, 0.3107], ["O", "8n", 0.2667, 0.1998, 0]], "relaxed_in": "r²SCAN", "starting_structure": "an ordered model of a disordered alloy, made by putting other elements into a structure from the Materials Project or the Crystallography Open Database and relaxing it with the learned potential PET-OMat"}, "ground_state": {"method": "r²SCAN", "program": "our DFT code", "energy_above_hull_meV_per_atom": 42, "magnetic_order": "none"}, "notes_on_the_results": {"notes": ["Charges from +1 to −1 were calculated, in a supercell of 96 atoms whose images lie 10.8 Å apart. There, at one mean-value k-point, away from Γ, VASP relaxed 33 defect structures with PBEsol, and then, with r²SCAN, the best at each charge that the defect held. A relaxation stops, often at its first step in the second functional, once it is predicted to gain under 4 meV more in the first or 8 meV in the second, and that gain is counted. One that runs out of steps may have up to 50 meV left. The size correction (after Kumagai and Oba) uses a static permittivity of 10.8 to 19.6 by axis. Each of three sites of O had its own search through the charges. The numbers here are for the site O2, on which the defect costs least in r²SCAN, to within 0.05 eV, at a charge of 0.", "VASP then relaxed the perfect cell and three of the defect's structures in HSE06, on the same lattice. The perfect cell's atoms hardly moved. The valence-band top is the perfect cell's highest level, moved by r²SCAN's step from its k-point to the true top. The gap of 3.30 eV is HSE06's by our DFT code on r²SCAN's structure, plus the 0.02 eV by which relaxing widened it at the cell's k-point. These values leave out spin–orbit coupling, which hardly changes the ground state's gap.", "With r²SCAN, VASP also relaxed the states that are stable or nearly so in a larger supercell, of 252 atoms whose images lie 14.1 Å apart, and corrected them likewise. That changed their energies by +0.01 eV at 0 and −0.01 eV at −1. HSE06 wasn't run in that cell, and its energies at those charges are given the same changes.", "As the Fermi level rises through the gap, the defect's charge goes from 0 to −1. (0/−1) lies 2.17 eV above the valence-band top and 1.13 eV below the conduction-band bottom. No positive state was found to be stable in the gap (though the crossing (+1/0) lies only 0.12 eV inside the valence band).", "Counting from the valence-band top, the study from r²SCAN's energies, in HSE06's gap of 3.28 eV on r²SCAN's structure, has (0/−1) at 2.28 eV.", "At a charge of −1, it has 3 Ge at 1.86 Å, where O had 3 Ge at 1.93 to 2.00 Å. At a charge of 0, with one unpaired electron and 81% of the atoms' spin on one N, it has 3 Ge at 1.97 to 2.00 Å, where O had 3 Ge at 1.93 to 2.00 Å.", "At a charge of +1 it can rearrange, but the best such structure that was found misses being stable by 0.12 eV where it comes nearest: it has 1 O at 1.56 Å and 3 Ge at 1.97 to 2.07 Å, where O had 3 Ge at 1.93 to 2.00 Å, and one O atom has moved 1.0 Å towards the defect's site.", "The defect's own relaxation in HSE06 gained 0.02 eV at +1, 0.01 eV at 0 and 0.01 eV at −1.", "At a charge of −1 the defect can capture a hole from the valence-band top, which frees 2.17 eV. The atoms then move, by 2.0 amu^½ Å in mass-weighted distance, and give 1.26 eV to phonons, so the emission peaks at 0.91 eV. Of that relaxation, 0.36 eV is the correction for the cell's size, mostly for the ions' polarisation beyond it. The motion and its forces are only those within the cell. By the forces that set off that motion, the phonons' mean energy is 65 meV, and so the Huang–Rhys factor is 19. That makes the band 0.67 eV wide at half its height in the cold, and 0.73 eV at 300 K. The two states' parabolas cross 0.16 eV up, which is the classical barrier to capture without light. Any error in HSE06's gap passes into these energies. Stiff modes rule the phonons' mean energy, so the Huang–Rhys factor is a lower bound. In our one test, HSE06 put the emission of C in GaN 0.6 eV too low.", "The levels on the other sites are only for information, and are from r²SCAN's energies in the first supercell, counted from HSE06's valence-band top. On O3 it costs 0.28 eV more in mid-gap, and has (+1/0) at 0.19 eV; (0/−1) at 2.33 eV. On O1 it costs 0.27 eV more in mid-gap, and has (+1/0) at 0.13 eV; (0/−1) at 2.63 eV.", "HSE06 often makes so wide a gap too narrow, by a few tenths of an eV or, in the widest, by over 2 eV, so levels may lie further from one edge or both than is given, and one just inside the true gap may be missed."]}, "run_times": {"this_property": ["Our DFT code, r²SCAN single point (12 atoms, 72 k-points): 5 s on 4 vCPUs (Intel Xeon 6975P-C).", "Our DFT code, HSE06 single point (12 atoms, 108 k-points): 17 s on 16 vCPUs (AMD EPYC).", "Our DFT code, r²SCAN single point with band energies (12 atoms, 192 k-points, bands at 4 k-points): 6 s on 4 vCPUs (AMD EPYC 9R45).", "Our DFT code, r²SCAN DFPT Γ-point phonons, permittivity and Born charges with their ground state (12 atoms, 5×5×5 k-mesh, further k-points of its own for the field's response): 95 s on 4 vCPUs (Intel Xeon 6975P-C).", "pydefect, finite-size charge corrections, 35 runs: 2 to 5 s each on 4 vCPUs, summing to 92 s.", "Its runs, timed or not, include those on the perfect crystal, and the semilocal search for the defect's structures."]}}